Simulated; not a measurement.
{"formula": "ZrAl3", "space_group": "Pm-3m", "property": "surface energy and work function", "of": {"face": "(1 0 0)", "terminations": ["ZrAl, with 2 Al at 2.04 Å beneath it as cut", "2 Al, with ZrAl at 2.04 Å beneath it as cut"]}, "method": {"name": "r²SCAN on a slab", "program": "dft", "known_error": "In our r²SCAN tests, work functions were 0.2 eV too low on average and up to 0.7 (37 faces of 16 crystals), and five elements' mean surface energies within 21% of measurement; compounds' are untested."}, "notes": ["The surface stress is rough: in our test on one face of a metal, it went from 0.8 to 1.9 N/m with the mesh and the thickness.", "The cut breaks 24.0 Al–Al (2.89 Å) and 24.0 Zr–Al (2.89 Å) bonds per nm², for the two new faces together.", "The slab's two sides differ, so its energy and stress are their means, and any pair of numbers is in the order of the terminations.", "The slab is bare and stoichiometric. A learned potential (PET-OMat) chose its cut and starting positions, from which r²SCAN relaxed it, with its middle held. A reconstruction may have been missed, and no other thickness was tried.", "The remaining notes are on the crystal's structure and ground state.", "A real form can lie above another if it is made at high pressure or temperature. DFT can also misrank two forms, as r²SCAN puts rutile above anatase, and hcp Co above bcc."], "values": {"mean_surface_energy_J_per_m2": 1.55, "work_function_eV": [4.07, 4.3], "mean_tensile_surface_stress_averaged_over_directions_N_per_m": 2.2, "outer_atoms_move_out_from_slab_middle_A": [{"Zr": -0.1, "Al": 0.09}, {"Al": 0.06}]}, "measured": ["Measured on ZrAl3 (phase not stated): work function 3.31 eV (1400 K, approximate)."], "structure": {"cell": {"a": 4.086}, "sites": [["Zr", "1a", 0, 0, 0], ["Al", "3c", 0, 0.5, 0.5]], "relaxed_in": "r²SCAN", "starting_structure": "a calculated one from the Materials Project", "slab": {"atoms": 16, "thickness_A": 16.3, "surface_cell": {"a": 4.09, "b": 4.09, "gamma": 90.0}}}, "ground_state": {"method": "r²SCAN", "program": "dft", "energy_above_hull_meV_per_atom": 24, "magnetic_order": "none"}, "notes_on_the_results": {"notes": ["The remaining notes are on the crystal's structure and ground state.", "The crystal lies 24 meV per atom above another structure of this formula, a measured one (COD 2100751) in space group I4/mmm."]}, "run_times": {"this_property": ["The learned potential PET-OMat, first guess at the structure, which DFT may not use (4 atoms): 9 s on 4 vCPUs (AMD EPYC).", "The learned potential PET-OMat, screening and relaxations of candidate slabs, 3 runs (at most 112 atoms): from 21 s (1 face) to 76 s (8 faces) on 16 vCPUs, summing to 2.1 min.", "r²SCAN relaxation in a fixed cell (28 atoms, 49 k-points, cell with vacuum, 5 steps): 10 s on 16 vCPUs (AMD EPYC).", "r²SCAN single point (28 atoms, 100 k-points, cell with vacuum): 6 s on 16 vCPUs (AMD EPYC).", "r²SCAN single point (4 atoms, 2,800 k-points): 21 s on 4 vCPUs (Intel Xeon 6975P-C).", "r²SCAN relaxation in a fixed cell, 4 runs (cell with vacuum): from 14 s (16 atoms, 81 k-points, 5 steps) to 45 s (40 atoms, 35 k-points, 4 steps) on 16 vCPUs, summing to 1.7 min.", "r²SCAN single point, 4 runs: from 10 s (4 atoms, 3,136 k-points) to 32 s (8 atoms, 1,610 k-points) on 4 vCPUs (AMD EPYC), summing to 91 s.", "r²SCAN single point, 3 runs (cell with vacuum): from 14 s (20 atoms, 140 k-points) to 43 s (40 atoms, 70 k-points) on 16 vCPUs (AMD EPYC), summing to 86 s.", "Together these used 96 vCPU-minutes.", "These runs were for 5 cuts of its faces together."]}}